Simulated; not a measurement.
{"formula": "La2PdPtZn", "space_group": "P2_1/m", "property": "plasma frequency and Fermi velocity", "method": {"name": "r²SCAN", "program": "The DFT code and BoltzTraP2 26.3.1", "known_error": "In our tests on 28 metals, its plasma frequencies missed the measured ones by 13% in the median and were mostly too high, most of all in the magnets Fe and FeSn, at 1.7 and 2.6 times the measured."}, "notes": ["BoltzTraP2 interpolated the bands from 1776 irreducible k-points. The sums over the Fermi surface are at 300 K, without spin–orbit coupling. The plasma frequency is Drude's, unscreened. All electrons are taken to have one mean free path λ, which isn't calculated. Correlations that make electrons heavier are left out."], "values": {"plasma_frequency_eV": 3.16, "rms_fermi_velocity_1e5_m_per_s": 3.86, "resistivity_times_mean_free_path_1e-16_ohm_m2": 20.6, "lowest_plasma_frequency_eV": 2.45, "highest_plasma_frequency_eV": 3.75, "resistivity_times_mean_free_path_along_best_axis_1e-16_ohm_m2": 15.1, "resistivity_times_mean_free_path_along_worst_axis_1e-16_ohm_m2": 30.9}, "structure": {"cell": {"a": 7.371, "b": 4.339, "c": 7.995, "beta": 111.6}, "sites": [["La", "2e", 0.0388, 0.25, 0.2034], ["La", "2e", 0.6247, 0.25, 0.358], ["Pd", "2e", 0.6717, 0.25, 0.8463], ["Pt", "2e", 0.0983, 0.25, 0.6175], ["Zn", "2e", 0.3494, 0.25, 0.9481]], "relaxed_in": "r²SCAN", "starting_structure": "a calculated one from the Alexandria database"}, "ground_state": {"method": "r²SCAN", "program": "dft", "energy_above_hull_meV_per_atom": 71, "magnetic_order": "none"}, "notes_on_the_results": {"notes": ["The plasma frequency is 3.75 eV along b, 3.16 at 14° from [10−1] and 2.45 at 9° from [101], with a root mean square of 3.16. On their own k-mesh, these sums have 0.61 states per eV and atom at the Fermi level.", "The resistivity times λ is 15.1 × 10⁻¹⁶ Ω m² along b, 21.3 at 13° from [10−1] and 30.9 at 8° from [101], with a harmonic mean of 20.6."]}, "run_times": {"this_property": ["r²SCAN single point with band energies, 8 runs (10 atoms, 200 k-points): from 15 s (bands at 257 k-points) to 35 s (bands at 888 k-points) on 16 vCPUs, summing to 3.5 min.", "BoltzTraP2, band interpolation and Boltzmann transport, 4 runs (10 atoms, 7 bands): from 2 s (99 irreducible k-points) to 12 s (1,776 irreducible k-points) on 4 vCPUs (Intel Xeon), summing to 22 s.", "Together these used 58 vCPU-minutes."]}}